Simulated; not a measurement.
{"step": "CH3CHC* → CH2CHC* + H*", "face": "Mo(321)", "about": "Part of a network of reactions for the thermal atomic layer deposition of Mo on itself. The slab was cut from the crystal at rev-vdW-DF2's lattice (a = 3.149 Å), and is 8.2 Å thick, with its lowest 45% of atoms held. It has narrow (110) terraces, between close-packed steps. In rev-vdW-DF2's tests of this slab with Cl, CO and an adatom, a finer k-mesh than the energies' moved an energy of adsorption by up to 0.02 eV (0.9%), a wider cell (where the site was the same) by 0.010 eV (0.5%), and more held layers by 0.007 eV (0.4%), where the percentages are of those energies' mean size.", "method": "Plane-wave PAW DFT in our DFT code. rev-vdW-DF2 made the structures and vibrations, from starts that learned potentials proposed, and r²SCAN+rVV10, optB88-vdW and RPBE are single points on those structures. optB88-vdW is close kin to rev-vdW-DF2, so their agreement shows little, and RPBE has no dispersion, so it binds large fragments too weakly. A star marks what is adsorbed. Each fragment is alone in its cell on a clean face, where a film that grows is crowded and rough. Energies are electronic, with no zero-point energy unless they say so. The slab is Mo66, with its lowest 30 atoms held, in a cell of 1.11 nm² by 25 Å, with a dipole correction. Its k-mesh is 2×2 shifted for structures and 3×3 for energies, which are extrapolated from a Gaussian smearing of 0.2 eV. Each energy had a search for lower electronic states. rev-vdW-DF2's also tested for a magnet, and the other methods have spin only where it found one. Wavenumbers are with the slab held still, so by the reduced mass the stretch of a bond to one of its atoms is too low, by up to about half where that atom is much the lighter. Reactants and products are each at their lowest found, and apart, from runs that aren't among those timed here. Atoms count as bonded within 1.22 times the sum of their covalent radii plus 0.1 Å, and hollows of different stacking aren't told apart.", "search": "The learned potential PET-MAD began 18 scans and 40 guesses with the bonds half made, and refined the lowest, which it also tried at 24 other places. Another learned potential climbed from 32 copies of the lowest tops. DFT tried 3 of the lowest paths, and a lower one may exist. Moves between sites and conformers are taken to be faster than the step. One calculator jumped between all these structures, which is the likely cause of any warning on its trajectory's energy.", "known_errors": ["Against 15 barriers of small molecules on Ru, Rh, Ir and NiAl, derived from measurements (three are those of functionals that match molecular beams, one of them RPBE), the mean absolute error was 0.41 eV (46% of the mean size) in rev-vdW-DF2, 0.50 (55%) in r²SCAN+rVV10, 0.35 (39%) in optB88-vdW and 0.16 (18%) in RPBE. On average rev-vdW-DF2 put the 7 from the gas 0.56 eV (77%) too low, the 5 splittings on the surface 0.29 eV (31%) too low and the 3 recombinations 0.28 eV (22%) too high. In rev-vdW-DF2, 29 differences between them of over 0.2 eV (0.87 on average) were 58% off, and 86% had the right sign. So rev-vdW-DF2 missed our pass mark (0.2 eV and 25%, with differences under 50% off and 85% right in sign). RPBE met it. Trends between faces are barely tested. No measured case had a halogen, a precursor or a large ligand, or was on Mo or a silicide.", "A random 162 steps were searched again on PET-MAD alone, about three times as hard and from another seed. In rev-vdW-DF2 its top was over 0.1 eV lower (about 14% of a typical barrier) in 24, and that much higher in 11. Only 10 of the lower ones were converged saddles that lead to the products, and those were at most 0.5 eV lower.", "As a test of the program alone, VASP made r²SCAN+rVV10 single points on the same structures for 1099 steps of smaller fragments without spin. Its barriers differed from our DFT code's by a mean 0.004 eV (0.6% of their mean size), and by at most 0.03."], "outcome": "The top is a saddle that was converged on DFT's forces, with a negative curvature along its mode. DFT relaxations from its two sides gave the structures before and after it. Those could stop at 0.05 eV/Å, so either may be a shelf and no true minimum.", "top_above_the_reactants_eV": {"rev-vdW-DF2": 0.18, "r²SCAN+rVV10": 0.18, "optB88-vdW": 0.21, "RPBE": 0.19, "range": "0.03 eV, 16% of their mean size (0.03 eV without RPBE)"}, "reaction_energy_eV": {"rev-vdW-DF2": -0.84, "r²SCAN+rVV10": -0.92, "optB88-vdW": -0.84, "RPBE": -0.91, "range": "0.08 eV, 9% of their mean size (0.08 eV without RPBE)", "signs": "agree"}, "rates": {"about": "By transition-state theory, at kT/h over the highest in free energy of the top and the two sides, with no tunnelling, diffusion or count of equivalent paths. Where two fragments meet, a constant is per site, and is to be multiplied by both coverages. The adsorbate's atoms vibrate harmonically on a rigid slab, with imaginary modes and those under 50 cm⁻¹ raised to that, which understates the entropy of what is loosely bound.", "°C": [200, 300, 400], "forward": {"rev-vdW-DF2_zero_point_change_to_the_top_eV": -0.11, "rev-vdW-DF2_prefactor_over_the_top_at_300_°C_per_s": "4.3e+12", "log10_rate_constant_per_s": {"rev-vdW-DF2": [11.9, 12.1, 12.2], "r²SCAN+rVV10": [11.8, 12.0, 12.2], "optB88-vdW": [11.6, 11.8, 12.0], "RPBE": [11.7, 11.9, 12.1], "range": [0.3, 0.3, 0.2], "range_without_RPBE": [0.3, 0.3, 0.2]}}, "backward": {"rev-vdW-DF2_zero_point_change_to_the_top_eV": -0.02, "rev-vdW-DF2_prefactor_over_the_top_at_300_°C_per_s": "8.3e+12", "log10_rate_constant_per_s": {"rev-vdW-DF2": [2.2, 4.1, 5.4], "r²SCAN+rVV10": [1.3, 3.4, 4.8], "optB88-vdW": [1.9, 3.9, 5.2], "RPBE": [1.3, 3.4, 4.8], "range": [0.9, 0.7, 0.6], "range_without_RPBE": [0.9, 0.7, 0.6]}}}, "in_rev-vdW-DF2": {"apart": {"CH3CHC*": "C to 3 Mo (×2); H to 1 Mo (×2); C to 1 Mo", "CH2CHC*": "C to 4 Mo; C to 1 Mo; C to 2 Mo; H to 1 Mo", "H*": "H to 2 Mo"}, "along_the_path": {"before": {"eV_against_the_top_on_the_structures_mesh": -0.19, "parting_C4–H6_Å": 1.16, "bonded": "C to 3 Mo (×2); H to 1 Mo (×2); C to 1 Mo"}, "top": {"eV_against_the_top_on_the_structures_mesh": 0.0, "parting_C4–H6_Å": 1.49, "bonded": "C to 3 Mo (×2); C to 1 Mo; H to 1 Mo"}, "after": {"eV_against_the_top_on_the_structures_mesh": -0.63, "parting_C4–H6_Å": 3.09, "bonded": "C to 3 Mo (×2); H to 1 Mo; C to 1 Mo; H to 3 Mo"}}, "at_the_top": {"bonds_to_the_slab_Å": {"C1–Mo(s)": [2.07, 2.14, 2.16], "C2–Mo(s)": [2.41, 2.5, 2.61], "C4–Mo(s)": [2.33], "H6–Mo(s)": [1.82]}, "own_bonds_Å": {"C1–C2": 1.46, "C2–H3": 1.14, "C2–C4": 1.48, "C4–H5": 1.1, "C4–H7": 1.1}, "bader_charge_e": -1.37, "bader_charges_e": {"C1": -0.85, "C2": -0.26, "H3": -0.03, "C4": -0.15, "H5": 0.05, "H6": -0.18, "H7": 0.04}, "work_function_eV": {"clean": 4.45, "with_it": 4.21}, "d_band_centre_of_the_bonded_atoms_when_clean_eV": -0.19, "largest_move_of_a_slab_atom_Å": 0.1, "wavenumbers_cm-1": "950i 167 246 298 312 385 466 504 558 863 910 1007 1066 1080 1128 1206 1376 1686 2525 2970 3048", "structure_Å": "C1 0.00 0.00 0.32; C2 -0.93 -0.87 1.04; H3 -0.44 -1.80 1.49; C4 -2.03 -0.35 1.88; H5 -1.96 0.73 2.07; H6 -3.41 -0.12 1.36; H7 -2.22 -0.94 2.79; Mo(s) -1.09 -0.56 -1.44; Mo(s) -0.12 1.92 -0.66; Mo(s) 1.83 -0.04 -0.64; Mo(s) -1.07 -3.26 0.00; Mo(s) -3.08 -1.36 0.07"}}, "run_times": ["a search for a fragment's poses with the learned potential PET-MAD (73 atoms): 287 s on 16 vCPUs (AMD EPYC).", "a search for a step's saddles with the learned potential PET-MAD (73 atoms): 274 s on 16 vCPUs (AMD EPYC).", "rev-vdW-DF2 search for a saddle and its ends in our DFT code, with the learned potential PET-MAD choosing the steps (73 atoms): 1,946 s on 16 vCPUs (Intel Xeon).", "rev-vdW-DF2 relaxation of a slab in our DFT code (66 atoms): 29 s on 16 vCPUs (AMD EPYC).", "rev-vdW-DF2 single point on a slab in our DFT code, with a search for lower electronic states, 3 runs (66 to 73 atoms): 16 to 607 s each on 16 vCPUs (AMD EPYC, Intel Xeon).", "r²SCAN+rVV10 single point on a slab in our DFT code, with a search for lower electronic states, 2 runs (66 to 73 atoms): 117 to 645 s each on 16 vCPUs (AMD EPYC, Intel Xeon).", "optB88-vdW single point on a slab in our DFT code, with a search for lower electronic states, 2 runs (66 to 73 atoms): 36 to 166 s each on 16 vCPUs (AMD EPYC, Intel Xeon).", "RPBE single point on a slab in our DFT code, with a search for lower electronic states, 2 runs (66 to 73 atoms): 34 to 42 s each on 16 vCPUs (AMD EPYC).", "searches for saddles and their ends with a learned potential, and not DFT (73 atoms): 24 s on one shared H100.", "rev-vdW-DF2 force constants of an adsorbate by finite differences in our DFT code, 2 runs (73 atoms): 245 to 508 s each on 16 vCPUs (AMD EPYC, Intel Xeon)."]}